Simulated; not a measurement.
{"formula": "Ba2TmNbO6", "space_group": "Fm-3m", "property": "point defect", "of": {"defect": "interstitial H"}, "method": {"name": "HSE06 supercell at one k-point, with the atoms held where r²SCAN left them after a search in PBEsol, and corrected for its size", "program": "VASP 6.6.1, with our DFT code for the band gap and the permittivities, and pydefect 0.10.1 for the correction", "known_error": "Hydrogen's levels were 0.09 eV from measured ones on average in eight semiconductors, though in wide gaps it came out deep where a shallow state is also seen."}, "notes": ["Charges from +1 to −1 were calculated, in a supercell of 60 atoms whose images lie 10.3 Å apart. There, at one mean-value k-point, away from Γ, VASP relaxed nine defect structures with PBEsol, and then, with r²SCAN, the best at each charge that the defect held. A relaxation stops, often at its first step in the second functional, once it is predicted to gain under 4 meV more in the first or 8 meV in the second, and that gain is counted. One that runs out of steps may have up to 50 meV left. The size correction (after Kumagai and Oba) uses a static permittivity of 45.", "Only its likeliest places were calculated, so a lower one may have been missed. Only the nearest neighbours are listed, so longer bonds may be left out.", "In such a compound of Nb, HSE06's gap may be too wide as well as too narrow, and the levels' depths err with it.", "The remaining notes are on the crystal's structure and ground state.", "Tm is calculated as trivalent, with its 4f electrons held in the core, so their moment and levels are left out. Its PAW file is pslibrary's, regenerated with an added f projector that was set by agreement with VASP.", "Tm's empty 4f level may really lie below the conduction band, and narrow the gap.", "The gap in r²SCAN is usually too narrow, unless a real 4f level lies inside it."], "caution": "Some of these results are doubtful; see the notes after them.", "structure": {"cell": {"a": 8.396}, "sites": [["Ba", "8c", 0.25, 0.25, 0.25], ["Tm", "4a", 0, 0, 0], ["Nb", "4b", 0.5, 0.5, 0.5], ["O", "24e", 0.2622, 0, 0]], "relaxed_in": "r²SCAN", "starting_structure": "a calculated one from the Materials Project"}, "values": {"host_band_gap_eV": 4.5, "stable_charges": [1, -1], "transition_levels": [{"charges": "+1/-1", "above_valence_band_eV": 3.96, "below_conduction_band_eV": 0.54}]}, "ground_state": {"method": "r²SCAN", "program": "our DFT code", "energy_above_hull_meV_per_atom": 0, "magnetic_order_without_4f_moments": "none"}, "notes_on_the_results": {"notes": ["VASP then ran HSE06 on three of the defect's structures and on the perfect cell, with the atoms held. Those are the states that were stable in r²SCAN or might become so, and the hybrid hasn't tested any other charge. The valence-band top is the perfect cell's highest level, moved by r²SCAN's step from its k-point to the true top, and the gap of 4.5 eV is HSE06's by our DFT code. The 4f electrons of Tm are held in the core, so any band edge, level or trapping that they would bring is left out.", "As the Fermi level rises through the gap, the defect's charge goes from +1 to −1. (+1/−1) lies 3.96 eV above the valence-band top and 0.54 eV below the conduction-band bottom. It takes more than one electron at once (negative U), and there the charge 0 lies 0.24 eV higher.", "Counting from the valence-band top, the study from r²SCAN's energies, in the same gap, has (+1/−1) at 3.87 eV.", "At a charge of +1, it has 1 O at 0.98 Å. At a charge of −1, it has 1 Nb at 1.84 Å, 2 O at 2.14 Å and 2 Ba at 2.45 Å.", "Another form of this crystal is 1 meV per atom lower, so this one may be unstable to a distortion that this supercell can't hold."]}, "run_times": {"this_property": ["Our DFT code, r²SCAN single point (10 atoms, 4×4×4 k-mesh): 6 s on 4 vCPUs (AMD EPYC).", "Our DFT code, HSE06 single point (10 atoms, 4×4×4 k-mesh): 11 s on 16 vCPUs (AMD EPYC).", "Our DFT code, r²SCAN single point with band energies (10 atoms, 5×5×5 k-mesh, bands at 4 k-points): 5 s on 4 vCPUs (AMD EPYC).", "Our DFT code, r²SCAN DFPT Γ-point phonons, permittivity and Born charges with their ground state (10 atoms, 4×4×4 k-mesh, 4×4×4 k-mesh for the field's response in a reduced basis, 8×8×8 k-mesh for the sum of the electric susceptibility): 3.4 min on 4 vCPUs (AMD EPYC).", "pydefect, finite-size charge corrections, 17 runs: 2 to 4 s each on 4 vCPUs (AMD EPYC), summing to 46 s.", "Its runs, timed or not, include those on the perfect crystal, and the semilocal search for the defect's structures."]}}